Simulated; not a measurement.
{"formula": "RuP2O7", "space_group": "P-1", "property": "magnetic ground state among collinear orders", "method": {"name": "r²SCAN", "program": "dft", "known_error": "On insulators without a U in our tests, it told rightly whether a magnet has a net moment or is an antiferromagnet in 124 of 135, missed measured ordered moments by 0.4 μB on average, and gave an order to 9 of 22 that really have none. Its competing phases and elements may have used one too. Put on one zero, their energies agreed within 0.13 meV per atom in nine of ten, but about one magnetic run in fifty ended in another state."}, "notes": ["The moments are spins alone, and a site's is that within a sphere whose radius is about 0.4 of its atom's shortest bond. That holds only a third to three quarters of a 4d or 5d ion's spin.", "A label such as Ru1 counts that element's sites, in the structure's order."], "caution": "Some of these results are doubtful; see the notes after them.", "values": {"magnetic_order": "antiferromagnetic", "kind_of_order_is_decided_in_this_method": true, "net_moment_μB_per_formula_unit": 0.0, "site_moments_μB": {"Ru1": [1.11, -1.11], "Ru2": [1.13, -1.13], "O1": [0.04, -0.04], "O4": [0.07, -0.07], "O5": [0.05, -0.05], "O7": [0.04, -0.04]}, "list_of_orders": [{"order": "the ground state's order (spins opposed in all of the Ru1–Ru1 pairs at 4.80 Å, all of the Ru1–Ru2 pairs at 5.20 Å, all at 5.50 Å and all of the Ru1–Ru1 pairs at 6.88 Å)", "energy_meV_per_magnetic_atom": -13.4}, {"order": "spins opposed in all of the Ru1–Ru1 pairs at 4.80 Å, none of the Ru1–Ru2 pairs at 5.20 Å, all at 5.50 Å and none of the Ru1–Ru1 pairs at 6.88 Å", "energy_meV_per_magnetic_atom": -11.9}, {"order": "spins opposed in all of the Ru1–Ru1 pairs at 4.80 Å, half of the Ru1–Ru2 pairs at 5.20 Å, half at 5.50 Å and none of the Ru1–Ru1 pairs at 6.88 Å", "energy_meV_per_magnetic_atom": -9.8}, {"order": "parallel spins", "energy_meV_per_magnetic_atom": 0}]}, "structure": {"cell": {"a": 4.809, "b": 6.881, "c": 7.978, "alpha": 91.79, "beta": 92.15, "gamma": 107.31}, "sites": [["Ru", "1a", 0, 0, 0], ["Ru", "1h", 0.5, 0.5, 0.5], ["P", "2i", 0.0387, 0.6478, 0.2692], ["P", "2i", 0.3829, 0.7457, 0.8135], ["O", "2i", 0.116, 0.3308, 0.571], ["O", "2i", 0.13, 0.8409, 0.1734], ["O", "2i", 0.1789, 0.5234, 0.8527], ["O", "2i", 0.1992, 0.8919, 0.8295], ["O", "2i", 0.3088, 0.5796, 0.3034], ["O", "2i", 0.3703, 0.2212, 0.0546], ["O", "2i", 0.4698, 0.7427, 0.6318]], "relaxed_in": "r²SCAN", "starting_structure": "a calculated one from the Open Quantum Materials Database"}, "ground_state": {"method": "r²SCAN", "program": "dft", "energy_above_hull_meV_per_atom": 0}, "notes_on_the_results": {"notes": ["By their coarse meshes of k-points, the list's energies can be several meV off.", "Spins are opposed in all of the Ru1–Ru1 pairs at 4.81 Å and in all of the Ru2–Ru2 pairs at 4.81 Å. The spins form alternating (110) layers, 3.3 Å apart.", "This is the lowest state found from 13 collinear starts. The list's distances and energies, per Ru, are from rougher runs with fewer k-points, on the structure relaxed from parallel spins. With the two compared states relaxed and with the full k-points, this state lies 13.8 meV per Ru below parallel spins. The list leaves out further states, from −9.5 up.", "Without a U, the gap in r²SCAN of a compound with moments on an open d shell can be several times too narrow.", "The ground state leaves out spin–orbit coupling, which is strong on Ru, and can change or remove the moments, and with them the order and any gap."]}}